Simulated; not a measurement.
{"formula": "MnFeCoSi", "space_group": "F-43m", "property": "magnetic moments under pressure", "method": {"name": "r²SCAN, from cells of slightly less and more volume with the shape and atoms relaxed, at 0 K", "program": "dft", "known_error": "In our tests of r²SCAN on three strongly magnetic metals, the net moment's fall with pressure was within 12% of the measured one in two of them, but three times too small in YFe₂, and in 29 crystals whose d ln m/d ln V was 1 or more, another meta-GGA found no magnetic order in half, and typically differed by a factor of two in the rest."}, "notes": ["The remaining notes are on the crystal's structure and ground state.", "r²SCAN puts the magnetic metals Cr, Fe and Co too low in energy beside many of their compounds, so one that has been made can seem unstable, most of all where that element is among its competing phases.", "r²SCAN can give a metal moments that are too large, or that the real one lacks, and can choose the wrong order."], "structure": {"cell": {"a": 5.563}, "sites": [["Mn", "4a", 0, 0, 0], ["Fe", "4c", 0.25, 0.25, 0.25], ["Co", "4d", 0.75, 0.75, 0.75], ["Si", "4b", 0.5, 0.5, 0.5]], "relaxed_in": "r²SCAN", "starting_structure": "a calculated one from the Materials Cloud three-dimensional crystals database, as copied in the data set Massive Atomic Diversity"}, "values": {"log_moment_slope_with_log_volume": 0.64, "hydrostatic_bulk_modulus_GPa": 237}, "ground_state": {"method": "r²SCAN", "program": "dft", "energy_above_hull_meV_per_atom": 71, "magnetic_order": "ferromagnetic"}, "notes_on_the_results": {"notes": ["With 2% less and more volume (steps of 0.02 in ln V), and the shape and atoms relaxed, in the same magnetic order, the pressure changes by +4.98 and −4.50 GPa, which is a bulk modulus of 237 GPa.", "The integral of the spin density's size, which is 1.20 μB per atom, changes by −1.18% when squeezed and by +1.38% when stretched, so d ln m/d ln V is 0.64. The net moment changes by 0.000 and +0.001 μB per formula unit."]}, "run_times": {"this_property": ["r²SCAN relaxation in a fixed cell, 3 runs (4 atoms, 17×17×17 k-mesh, spin-polarised, 1 step): 15 to 20 s each on 16 vCPUs (AMD EPYC), summing to 54 s."]}}